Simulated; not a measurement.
{"formula": "LaN", "space_group": "Fm-3m", "property": "sound speeds, the Debye temperature, and rough estimates of the thermal conductivity", "method": {"name": "Christoffel's equation for sound, starting from the crystal as relaxed in PBE", "program": "dft", "run_in": "PBE", "by_quantity": ["Debye temperature, longitudinal speed of sound, transverse speed of sound: PBE, from the elastic constants"], "in_general": "The elastic constants, from strained cells in the ground state's own method, give the speeds and the Debye temperature. Cahill's model gives the conductivity of a glass, and Slack's formula a rough one for the crystal, with no scattering calculated and the anharmonicity guessed from Poisson's ratio. In our test on 51 measured crystals, with r²SCAN's elastic constants, Slack's was typically off by a factor of 2.6, either way. The ground state's own program gives the stresses. Our own scripts fit the elastic constants to them, and apply the published formulas."}, "values": {"longitudinal_sound_speed_of_a_polycrystal_in_km/s": 5.6, "shear_sound_speed_of_a_polycrystal_in_km/s": 3.15, "Debye_mean_of_the_sound_speeds_in_km/s": 3.51, "highest_sound_speed_in_any_direction_in_km/s": 5.66, "lowest_sound_speed_in_any_direction_in_km/s": 3.03, "acoustic_impedance_of_a_polycrystal_in_MRayl": 37.9, "Debye_temperature_from_the_elastic_constants_in_K": 393, "least_lattice_thermal_conductivity_at_300_K_by_Cahill's_model_in_W/(m_K)": 0.84, "lattice_thermal_conductivity_at_300_K_by_Slack's_formula_in_W/(m_K)": null}, "structure": {"cell": {"a": 5.311}, "sites": [["La", "4a", 0, 0, 0], ["N", "4b", 0.5, 0.5, 0.5]], "relaxed_in": "PBE", "starting_structure": "a measured one from the Crystallography Open Database"}, "notes_on_the_results": {"notes": ["Sound, from the elastic constants by the DFT code's PBE: in a polycrystal 5.60 km/s lengthwise and 3.15 in shear, from a bulk modulus of 122 GPa, a shear modulus of 67.4 GPa and a density of 6.78 g/cm³. Its acoustic impedance is 37.9 MRayl.", "The three waves' speeds in km/s are 5.51, 3.23 and 3.23 along a. Over all directions they range from 3.03 to 5.66.", "Debye temperature: 393 K, from a mean speed of 3.51 km/s, which is over the single crystal's directions and weights the slowest waves most.", "Cahill's model gives 0.84 W/(m K) at 300 K for the conductivity that its lattice would have as a glass, which is roughly the least that it could have.", "In PBE it is a metal, whose electrons carry and scatter heat, so Slack's estimate is left out."]}, "run_times": {"this_calculation": ["PBE relaxation in a fixed cell for the elastic constants, 2 runs (2 atoms, 22×22×22 k-mesh, 1 step): 2 to 5 s each on 16 vCPUs (AMD EPYC)."]}}